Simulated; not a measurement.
{"formula": "La2Rh4Ga3", "space_group": "Cmce", "property": "plasma frequency and Fermi velocity", "method": {"name": "r²SCAN", "program": "The DFT code and BoltzTraP2 26.3.1", "known_error": "In our tests on 28 metals, its plasma frequencies missed the measured ones by 13% in the median and were mostly too high, most of all in the magnets Fe and FeSn, at 1.7 and 2.6 times the measured."}, "notes": ["BoltzTraP2 interpolated the bands from 5616 irreducible k-points. The sums over the Fermi surface are at 300 K, without spin–orbit coupling. The plasma frequency is Drude's, unscreened. All electrons are taken to have one mean free path λ, which isn't calculated. Correlations that make electrons heavier are left out."], "values": {"plasma_frequency_eV": 2.69, "rms_fermi_velocity_1e5_m_per_s": 3.6, "resistivity_times_mean_free_path_1e-16_ohm_m2": 25.4, "lowest_plasma_frequency_eV": 2.34, "highest_plasma_frequency_eV": 2.91, "resistivity_times_mean_free_path_along_best_axis_1e-16_ohm_m2": 22.3, "resistivity_times_mean_free_path_along_worst_axis_1e-16_ohm_m2": 32.4}, "structure": {"cell": {"a": 5.709, "b": 15.808, "c": 7.244}, "sites": [["La", "8f", 0, 0.1084, 0.4209], ["Rh", "8e", 0.25, 0.4312, 0.25], ["Rh", "8f", 0, 0.1794, 0.0217], ["Ga", "4a", 0, 0, 0], ["Ga", "8e", 0.25, 0.2714, 0.25]], "relaxed_in": "r²SCAN", "starting_structure": "a calculated one from the Open Quantum Materials Database"}, "ground_state": {"method": "r²SCAN", "program": "dft", "energy_above_hull_meV_per_atom": 16, "magnetic_order": "none"}, "notes_on_the_results": {"notes": ["The plasma frequency is 2.91 eV along c, 2.80 along b and 2.34 along a, with a root mean square of 2.69. On their own k-mesh, these sums have 0.39 states per eV and atom at the Fermi level.", "The resistivity times λ is 22.3 × 10⁻¹⁶ Ω m² along c, 23.5 along b and 32.4 along a, with a harmonic mean of 25.4."]}, "run_times": {"this_property": ["r²SCAN single point with band energies, 19 runs (18 atoms, 144 k-points): from 10 s (bands at 50 k-points) to 2.0 min (bands at 665 k-points) on 16 vCPUs, summing to 18 min.", "BoltzTraP2, band interpolation and Boltzmann transport, 5 runs (18 atoms, 6 bands): from 3 s (50 irreducible k-points) to 27 s (1,994 irreducible k-points) on 4 vCPUs (AMD EPYC), summing to 43 s.", "BoltzTraP2, band interpolation and Boltzmann transport (18 atoms, 6 bands, 5,616 irreducible k-points): 1.9 min on 32 vCPUs (AMD EPYC).", "Together these used 6.0 vCPU-hours."]}}